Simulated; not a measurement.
{"formula": "Mg2Ga", "space_group": "P-62c", "property": "Seebeck coefficient against doping and temperature", "of": {"carriers": "holes"}, "method": {"name": "Boltzmann equation at a constant relaxation time, on r²SCAN's bands with spin–orbit coupling", "program": "The DFT code and BoltzTraP2 26.3.1", "known_error": "In our tests on six undoped semimetals at 300 K, it had the wrong sign in four, and missed the measured coefficients by 9 to 177 μV/K. In later tests with the DFT code on ScAs and WSi₂, whose bands overlap by over 1 eV, it had the right signs, and missed their small coefficients by up to 7 μV/K. Our only test on a doped crystal whose bands overlap by over 0.1 eV in r²SCAN was Cu₃SbSe₄, which is really a semiconductor, and there it missed measured coefficients by up to 340 μV/K."}, "notes": ["Each mass is that of one parabolic band with as many holes and the same conductivity or Seebeck coefficient. Those are of the holes alone, and count the undoped crystal's own among them.", "The values without an axis are for grains of all orientations side by side.", "While one sign of carrier conducts, the coefficient depends on how the relaxation time changes with energy, and not on its length. The second set of values has scattering in proportion to the density of states, which in doped crystals missed measurements by more, nearly always falling short, and sometimes had the wrong sign. Among undoped semimetals it had the measured sign in CoSi, NbP, NbAs, TaAs and ScAs, but on r²SCAN's bands not in Fe₂VAl.", "Doping only moves the Fermi level in the static crystal's bands, which is crude at 10²¹ per cm³. Phonon drag and polarons are left out, and whether the crystal can be so doped or so heated isn't calculated."], "caution": "Some of these results are doubtful; see the notes after them.", "values": {"seebeck_coefficient_microvolt_per_K": null}, "structure": {"cell": {"a": 7.718, "c": 6.869}, "sites": [["Mg", "6g", 0.2777, 0, 0], ["Mg", "6h", 0.0219, 0.6269, 0.25], ["Ga", "2b", 0, 0, 0.25], ["Ga", "4f", "1/3", "2/3", 0.5347]], "relaxed_in": "r²SCAN", "starting_structure": "a measured one from the Crystallography Open Database"}, "ground_state": {"method": "r²SCAN", "program": "dft", "energy_above_hull_meV_per_atom": 0, "magnetic_order": "none"}, "notes_on_the_results": {"notes": ["The interpolation misses further points by about 28 meV, which is more than our check allows. So the figures are only a guide, and aren't counted as this crystal's values.", "The undoped crystal's own electrons and holes change the coefficient by 10 μV/K or more up to 10²¹ per cm³ at 300 K, up to 10²¹ at 600 K and up to 10²¹ at 900 K, and the second set's often at heavier doping and lower temperature too. Those values, of which some even have their sign reversed, hang on the overlap, and on giving electrons and holes the same relaxation time. r²SCAN can close a real gap.", "The bands have an overlap of 0.97 eV, against an overlap of 0.94 eV without spin–orbit coupling. A narrow gap or an overlap can change much with the method, and these results with it.", "Within 0.3 eV of their top, the valence bands have maxima at A (one valley), at A (one valley, 0.08 eV lower) and at a point near k = (0.25, 0.25, 0.08) (12 valleys, 0.12 eV lower). Here k is in the reciprocal axes of the conventional cell. Valleys with a barrier of under 15 meV between them count as one.", "BoltzTraP2 interpolated the bands from 595 k-points that symmetry leaves distinct, and misses further points in and around the overlap by about 28 meV.", "If the real crystal has a gap, even HSE06 may leave it too narrow or closed, since the structure was relaxed without one, which can move the bonds that set it.", "The undoped values hang on the overlap, and the coefficient above all on the assumption that electrons and holes have the same relaxation time.", "No doping that was calculated gives the coefficient the carriers' own sign, so they have no power factor."]}, "run_times": {"this_property": ["r²SCAN+SOC single point with band energies, 6 runs (18 atoms, 162 k-points): from 33 s (bands at 20 k-points) to 1.9 min (bands at 126 k-points) on 16 vCPUs (AMD EPYC), summing to 9.1 min.", "BoltzTraP2, band interpolation and Boltzmann transport (18 atoms, 36 bands, 595 irreducible k-points): 29 s on 4 vCPUs (AMD EPYC).", "BoltzTraP2, band interpolation and search for valleys (18 atoms, 36 bands, 595 irreducible k-points): 20 s on 4 vCPUs (AMD EPYC).", "Together these used 2.5 vCPU-hours."]}}